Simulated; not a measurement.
{"formula": "Ho(IO3)3", "space_group": "P2_1/c", "property": "effective masses", "method": {"name": "r²SCAN without spin–orbit coupling or phonons, as the bare bands' conductivity masses, averaged over each edge's carriers at 300 K", "program": "Our DFT code and BoltzTraP2 26.3.1"}, "notes": ["A carrier's mass is the harmonic mean over directions.", "The distance to the next band is the least at one k-point, among the states within 0.1 eV of the edge.", "A density-of-states mass gives the effective density of states at 300 K, and can lie under the conductivity mass where a band isn't parabolic.", "Spin–orbit coupling on its heavy atoms can change the masses markedly.", "Real 4f levels, which are left out, can lie within the gap, and then take the place of a band edge.", "Coordinates of k are in the reciprocal axes of the conventional cell.", "The remaining notes are on the crystal's structure and ground state.", "Ho is calculated as trivalent, with its 4f electrons held in the core, so their moment and levels are left out. Its PAW file is pslibrary's, regenerated with an added f projector that was set by agreement with VASP.", "The gap in r²SCAN is usually too narrow, but the 4f levels that are left out, above all Pr's and Tb's, can really lie inside a wide gap, and make the real one narrower still.", "The ground state's values with spin–orbit coupling are our DFT code's without it, plus the changes that VASP finds in r²SCAN, since our DFT code can't add it with our PAW files that hold 4f electrons in the core."], "caution": "Some of these results are doubtful; see the notes after them.", "values": {"electron_mass_mₑ": 2.2, "electron_masses_by_direction_mₑ": {"at 4° from a": 1.3, "along b": 2.4, "at 4° from the normal to the ab plane": 5.3}, "electron_density_of_states_mass_mₑ": 2.2, "effective_density_of_conduction_states_at_300_K_per_cm3": 8.2e+19, "conduction_bottom_at": "zone-boundary point k = (0.5, 0, 0)", "distance_to_the_next_conduction_band_eV": 0.0, "hole_mass_mₑ": 6.4, "hole_masses_by_direction_mₑ": {"at 14° from c": 3.9, "along b": 9.5, "at 14° from the normal to the bc plane": 9.6}, "hole_density_of_states_mass_mₑ": 5.2, "effective_density_of_valence_states_at_300_K_per_cm3": 3e+20, "valence_top_at": "Γ", "distance_to_the_next_valence_band_eV": 0.0}, "structure": {"cell": {"a": 8.698, "b": 6.042, "c": 16.478, "beta": 114.65}, "sites": [["Ho", "4e", 0.1477, 0.2119, 0.1048], ["I", "4e", 0.0766, 0.1883, 0.358], ["I", "4e", 0.3544, 0.6497, 0.5206], ["I", "4e", 0.4183, 0.5981, 0.8012], ["O", "4e", 0.0572, 0.0546, 0.6849], ["O", "4e", 0.0913, 0.6047, 0.6687], ["O", "4e", 0.1232, 0.1324, 0.4733], ["O", "4e", 0.1255, 0.6309, 0.4871], ["O", "4e", 0.3423, 0.1746, 0.256], ["O", "4e", 0.3448, 0.5852, 0.8895], ["O", "4e", 0.3517, 0.0638, 0.9405], ["O", "4e", 0.3621, 0.0138, 0.6372], ["O", "4e", 0.3905, 0.026, 0.1171]], "relaxed_in": "r²SCAN", "starting_structure": "a calculated one from the Materials Project"}, "ground_state": {"method": "r²SCAN", "program": "our DFT code", "energy_above_hull_meV_per_atom": 0, "magnetic_order_without_4f_moments": "none"}, "notes_on_the_results": {"on_the_method": {"known_error": "We have no test on bands as narrow as its holes', whose masses depend strongly on the functional, and whose real carriers often hop as small polarons."}}, "run_times": {"this_property": ["Our DFT code, r²SCAN single point with band energies, 5 runs (52 atoms, 18 k-points): from 29 s (bands at 28 k-points) to 4.0 min (bands at 320 k-points) on 16 vCPUs (AMD EPYC), summing to 12 min.", "BoltzTraP2, band interpolation and Boltzmann transport (52 atoms, 18 bands, 390 irreducible k-points): 5 s on 4 vCPUs (Intel Xeon).", "Together these used 3.3 vCPU-hours."]}}